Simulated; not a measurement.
{"fragment": "Rh(cyclo[CCH2CH2CHCHCH2CH2CH])", "formula": "RhC8H11", "face": "Rh(211)", "about": "Part of a network of reactions for the thermal atomic layer deposition of Rh on itself. The slab was cut from the crystal at rev-vdW-DF2's lattice (a = 3.811 Å), and is 8.4 Å thick, with its lowest 50% of atoms held. It has (111) terraces three atoms wide, between (100) steps. In rev-vdW-DF2's tests of this slab with Cl, CO and an adatom, a finer k-mesh than the energies' moved an energy of adsorption by up to 0.02 eV (1.3%), a wider cell (where the site was the same) by 0.006 eV (0.4%), and more held layers by 0.03 eV (1.7%), where the percentages are of those energies' mean size. The clean slab has no moment in rev-vdW-DF2, but r²SCAN+rVV10 has a magnetic state that is 2 meV an atom lower, which isn't used.", "method": "Plane-wave PAW DFT. rev-vdW-DF2 made the structures and vibrations, from starts that learned potentials proposed, and r²SCAN+rVV10, optB88-vdW and RPBE are single points on those structures. optB88-vdW is close kin to rev-vdW-DF2, so their agreement shows little, and RPBE has no dispersion, so it binds large fragments too weakly. A star marks what is adsorbed. Each fragment is alone in its cell on a clean face, where a film that grows is crowded and rough. Energies are electronic, with no zero-point energy unless they say so. The slab is Rh72, with its lowest 36 atoms held, in a cell of 1.07 nm² by 27.5 Å, with a dipole correction. Its k-mesh is 2×2 shifted for structures and 3×3 for energies, which are extrapolated from a Gaussian smearing of 0.2 eV. Each energy had a search for lower electronic states. rev-vdW-DF2's also tested for a magnet, and the other methods have spin only where it found one. Free molecules and solids were relaxed in rev-vdW-DF2 too, in cells and meshes of their own, and each method has one cutoff for them and the slab. Atoms count as bonded within 1.22 times the sum of their covalent radii plus 0.1 Å, and hollows of different stacking aren't told apart. Wavenumbers are with the slab held still, so by the reduced mass the stretch of a bond to one of its atoms is too low, by up to about half where that atom is much the lighter.", "search": "The learned potential PET-MAD relaxed 112 starts, which were made by docking it at random sites. It then tried 96 changes to the lowest. Another learned potential relaxed 144 more starts. DFT relaxed 5 of the proposed structures.", "known_errors": ["Against 9 binding energies of H, O and small molecules on Ru, Rh and Ir, derived from measurements, the mean absolute error was 0.33 eV (29% of the mean size) in rev-vdW-DF2, 0.49 (43%) in r²SCAN+rVV10, 0.33 (29%) in optB88-vdW and 0.29 (25%) in RPBE. In rev-vdW-DF2, all of them were too strong. RPBE's error is mostly that of NH₃ and two alkanes, which it binds too weakly or not at all. In rev-vdW-DF2, 7 differences between them of over 0.2 eV (0.61 on average) were 25% off, and 100% had the right sign. So rev-vdW-DF2 missed our pass mark (0.2 eV and 25%, with differences under 50% off and 85% right in sign). Trends between faces are barely tested. No measured case had a halogen, a precursor or a large ligand, or was on Mo or a compound.", "In all 26 whole reactions that were checked against tabulated enthalpies (of metal halides, carbonyls and RuO₄), all four methods put the way from the gaseous precursor to the film too far uphill, by a mean 1.6 to 1.9 eV a molecule (47% to 57% of the mean size). Their spread doesn't show this error, and how it's shared among the steps is unknown.", "A random 75 early fragments were searched again, about three times as hard and from another seed. In rev-vdW-DF2 that found a state over 0.1 eV lower (3% of a mean formation energy) in 6 of them, by at most 0.8 eV. The larger ones among them had had about 50 to 65 starts on PET-MAD, where later ones have 112."], "first_starts_that_became_something_else_on_PET-MAD": {"Rh(cyclo[CCH2CH2CHCCH2CH2CH])* + H*": 2, "Rh(cyclo[CCH2CH2CCHCH2CH2CH])* + H*": 2, "Rh(CHCH2CH2CHCCH2CH2CH)*": 1, "Rh([CH]1[CH2][CH2][CH][CH]2[CH2][CH2][C]12)*": 1, "others": 5}, "formation_energy_eV": {"reaction": "Rh(solid) + 8 CH4(g) → Rh(cyclo[CCH2CH2CHCHCH2CH2CH])* + 10.5 H2(g)", "rev-vdW-DF2": 6.0, "r²SCAN+rVV10": 6.66, "optB88-vdW": 6.0, "RPBE": 8.69, "range": "2.69 eV, 39% of their mean size (0.66 eV without RPBE)", "signs": "agree"}, "in_rev-vdW-DF2": {"bonded": "Rh to 5 Rh; C to 1 Rh", "bonds_to_the_slab_Å": {"Rh1–Rh(s)": [2.62, 2.62, 2.71, 2.72, 2.73], "C2–Rh(s)": [2.01]}, "own_bonds_Å": {"Rh1–C2": 2.1, "Rh1–C3": 2.18, "C2–C3": 1.42, "C3–C5": 1.51, "C5–C8": 1.54, "Rh1–C11": 2.18, "C8–C11": 1.52, "Rh1–C13": 2.18, "C11–C13": 1.41, "C13–C15": 1.52, "C2–C18": 1.52, "C15–C18": 1.55}, "bader_charge_e": 0.1, "bader_charges_e": {"Rh1": 0.25, "C2": -0.21, "C3": -0.09, "C5": 0.05, "C8": 0.05, "C11": -0.09, "C13": -0.09, "C15": 0.04, "C18": 0.04}, "work_function_eV": {"clean": 5.15, "with_it": 4.22}, "d_band_centre_of_the_bonded_atoms_when_clean_eV": -1.76, "largest_move_of_a_slab_atom_Å": 0.11, "wavenumbers_cm-1": "57 74 76 110 130 150 183 193 246 275 311 349 362 414 462 516 536 662 668 756 771 783 825 846 852 866 930 955 964 996 1039 1064 1133 1156 1170 1188 1200 1242 1264 1282 1304 1307 1345 1374 1403 1417 1426 1447 1454 2864 2891 2900 2933 2942 2948 2953 2972 2983 2991 3032", "poses_and_their_eV_above_it_on_the_structures_mesh": [["Rh to 5 Rh; C to 1 Rh", 0.0], ["Rh to 5 Rh; C to 1 Rh", 0.02], ["Rh to 5 Rh; C to 1 Rh", 0.17], ["Rh to 5 Rh; C to 1 Rh (×2)", 0.18], ["Rh to 5 Rh; C to 1 Rh (×2); H to 1 Rh", 0.2]], "structure_Å": "Rh1 0.00 0.00 0.85; C2 0.22 -1.83 1.87; C3 1.47 -1.16 1.97; H4 2.26 -1.44 1.26; C5 1.95 -0.39 3.18; H6 2.80 0.23 2.84; H7 2.37 -1.08 3.94; C8 0.87 0.52 3.79; H9 0.32 -0.02 4.58; H10 1.35 1.38 4.28; C11 -0.13 1.03 2.76; H12 -0.06 2.10 2.51; C13 -1.37 0.40 2.50; H14 -2.19 1.04 2.14; C15 -1.80 -0.92 3.11; H16 -2.15 -0.77 4.15; H17 -2.69 -1.27 2.55; C18 -0.71 -2.02 3.06; H19 -0.11 -2.03 3.98; H20 -1.20 -3.00 2.99; Rh(s) 1.06 -0.80 -1.41; Rh(s) -1.04 0.93 -1.37; Rh(s) 1.41 1.75 -0.67; Rh(s) -2.47 -0.82 0.01; Rh(s) -0.35 -2.59 0.10"}, "run_times": ["a search for a fragment's poses with the learned potential PET-MAD (92 atoms): 701 s on 16 vCPUs (AMD EPYC).", "relaxations with a learned potential, and not DFT (92 atoms): 27 s on one shared H100.", "rev-vdW-DF2 relaxation of a slab, 6 runs (72 to 92 atoms): 34 to 607 s each on 16 vCPUs (AMD EPYC, Intel Xeon).", "rev-vdW-DF2 single point on a slab, with a search for lower electronic states, 3 runs (72 to 92 atoms): 21 to 1,771 s each on 16 vCPUs (AMD EPYC, Intel Xeon).", "r²SCAN+rVV10 single point on a slab, with a search for lower electronic states, 2 runs (72 to 92 atoms): 139 to 466 s each on 16 vCPUs (AMD EPYC, Intel Xeon).", "optB88-vdW single point on a slab, with a search for lower electronic states, 2 runs (72 to 92 atoms): 38 to 87 s each on 16 vCPUs (AMD EPYC).", "RPBE single point on a slab, with a search for lower electronic states, 2 runs (72 to 92 atoms): 29 to 64 s each on 16 vCPUs (AMD EPYC).", "rev-vdW-DF2 force constants of an adsorbate by finite differences in the DFT code, 4 runs (92 atoms): 532 to 811 s each on 16 vCPUs (AMD EPYC, Intel Xeon)."]}